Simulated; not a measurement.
{"formula": "Y3Co7Ga2", "space_group": "R-3m", "property": "magnetic moments under pressure", "method": {"name": "r²SCAN, from cells of slightly less and more volume with the shape and atoms relaxed, at 0 K", "program": "dft", "known_error": "In our tests of r²SCAN on three strongly magnetic metals, the net moment's fall with pressure was within 12% of the measured one in two of them, but three times too small in YFe₂, and in 29 crystals whose d ln m/d ln V was 1 or more, another meta-GGA found no magnetic order in half, and typically differed by a factor of two in the rest."}, "notes": ["The remaining notes are on the crystal's structure and ground state.", "r²SCAN puts the magnetic metals Cr, Fe and Co too low in energy beside many of their compounds, so one that has been made can seem unstable, most of all where that element is among its competing phases.", "r²SCAN can give a metal moments that are too large, or that the real one lacks, and can choose the wrong order."], "structure": {"cell": {"a": 5.158, "c": 23.656}, "sites": [["Y", "3a", 0, 0, 0], ["Y", "6c", 0, 0, 0.1403], ["Co", "3b", 0, 0, 0.5], ["Co", "18h", 0.1643, 0.8357, 0.4165], ["Ga", "6c", 0, 0, 0.3312]], "relaxed_in": "r²SCAN", "starting_structure": "a calculated one from the Alexandria database"}, "values": {"log_moment_slope_with_log_volume": 1.2, "hydrostatic_bulk_modulus_GPa": 119}, "ground_state": {"method": "r²SCAN", "program": "dft", "energy_above_hull_meV_per_atom": 84, "magnetic_order": "antiferromagnetic"}, "notes_on_the_results": {"notes": ["With 2% less and more volume (steps of 0.02 in ln V), and the shape and atoms relaxed, in the same magnetic order, the pressure changes by +2.48 and −2.26 GPa, which is a bulk modulus of 119 GPa. Each 1% of volume changes a by 0.36% and c by 0.28%.", "The integral of the spin density's size, which is 1.11 μB per atom, changes by −2.44% when squeezed and by +2.37% when stretched, so d ln m/d ln V is 1.20."]}, "run_times": {"this_property": ["r²SCAN relaxation in a fixed cell, 5 runs (24 atoms, 338 k-points, spin-polarised): from 2.0 min (3 steps) to 2.7 min (2 steps) on 16 vCPUs (Intel Xeon), summing to 11 min."]}}